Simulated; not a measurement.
{"material": "TaPd₂ on H-terminated diamond(001)", "family": "contacts to diamond", "design": {"semiconductor": "diamond", "face": "(001)", "contact": "TaPd2", "termination": "H"}, "name": "TaPd₂ on H-terminated diamond(001)", "semiconductor": "diamond", "semiconductor_face": "(001)", "contact": "TaPd2", "contact_structure": "relaxed from COD 1523675", "contact_space_group": "Immm", "spin": "none, so any magnetic order is left out", "terminating_element": "H", "segregated_element": null, "method": "Periodic cells of alternating semiconductor and contact, each with two interfaces and its own orientation of the contact, which takes the strain. The learned potential PET-MAD chose each cell's endings and arrangement. Our DFT code then relaxed all but the semiconductor's middle in r²SCAN (PAW, 480 eV). A barrier joins r²SCAN's Fermi level to the bulk's HSE06 band edges through the electrostatic potential in that middle, with spin–orbit coupling in the valence edge. It and the interface energy are means of the cell's two interfaces. The interface energy is against the bulk semiconductor and the strained contact, whose strain energy is the learned potential's, at the chemical potentials given, which are in the middle of any range that is left free, and against the pure element for any added atoms. That with no reservoir has each cell at the potentials that favour it least, of those that the two crystals allow. A relaxation has settled once its forces are under 0.12 eV/Å and the next step promises under 0.03 eV, or once they are under 0.35 eV/Å and two steps have gained under 0.03 eV.", "check_against_measurements": {"summary": "This method failed its comparison with measurements on such contacts. Against published hole barriers of 38 contacts on bare or terminated diamond, it was 0.62 eV off (root mean square), and 0.31 eV too high on average. The difference between two contacts or terminations was 0.66 eV off, which ties with the 0.67 eV of predicting none. Compounds and interface energies are unchecked. That comparison came before terminated faces were made to keep their order, and a rerun of most of those cases was no better. The calculated gap is 5.30 eV, against a measured 5.47 (as quoted by Baumann and Nemanich, Journal of Applied Physics 83, 2072, 1998). So these values are this method's, and aren't known to be a real contact's.", "properties": {}}, "notes": ["with one cell, the barrier is that of the arrangement found, and another search could give a different one", "every interface is clean and at 0 K; the search lets the outer 3 to 4 Å of each crystal mix, which for a reactive metal can take up most or all of the contact, as that may be only 11 Å thick", "the search is short and can miss the lowest arrangement, and the barriers have no image lowering or band bending", "the k-mesh is shifted to leave out the zone's centre, so states at a band's very edge aren't sampled; a negative barrier means that the Fermi level lies in the band, and its size is rough", "VASP supplied the band edges' small steps from the k-mesh to the true extrema, and the spin–orbit shift", "each face has one terminating atom for each of its outer atoms, and the search favoured arrangements that keep that layer on it under the contact"], "caution": "Some of these results are doubtful; see the notes after them.", "electron_barrier_eV": 4.76, "hole_barrier_eV": 0.54, "hse06_band_gap_eV": 5.3, "interface_energy_J_per_m2": 1.87, "interface_energy_with_no_reservoir_J_per_m2": 2.2, "values_are": "means over the cells", "cells_without_a_result": 0, "barrier_standard_error_eV": 0.14, "barrier_standard_error_is": "from the 0.14 eV by which such a contact's cells usually scatter", "chemical_potentials_against_the_elements_eV": {"C": 0.0, "Ta": -0.7, "Pd": -0.35}, "cells": [{"contact_face": "(101)", "contact_strains_percent": [4.0, -4.9], "area_angstrom2": 50.7, "formula": "C176H16Pd30Ta12", "electron_barrier_eV": 4.76, "hole_barrier_eV": 0.54, "interface_energy_J_per_m2": 1.87, "k_mesh": [6, 4, 1], "largest_force_eV_per_angstrom": 0.296, "relaxation_settled": true, "thickest_mixed_layer_angstrom": 0.0, "contact_atoms": 42, "contact_atoms_over_3.6_angstrom_from_the_semiconductors": 36, "structure_from_the_learned_potential": {"lattice_angstrom": [[5.035, 0.0, 0.0], [0.0, 10.071, 0.0], [0.095, 0.384, 36.887]], "species": ["Pd", "Pd", "Pd", "Ta", "Ta", "Ta", "Pd", "Pd", "Pd", "Pd", "Pd", "Pd", "H", "H", "H", "H", "H", "H", "H", "H", "C", "C", "C", "C", "C", "C", "C", "C", "C", "C", "C", "C", "C", "C", "C", "C", "C", "C", "C", "C", "C", "C", "C", "C", "C", "C", "C", "C", "C", "C", "C", "C", "C", "C", "C", "C", "C", "C", "C", "C", "C", "C", "C", "C", "C", "C", "C", "C", "C", "C", "C", "C", "C", "C", "C", "C", "C", "C", "C", "C", "C", "C", "C", "C", "C", "C", "C", "C", "C", "C", "C", "C", "C", "C", "C", "C", "C", "C", "C", "C", "C", "C", "C", "C", "C", "C", "C", "C", "C", "C", "C", "C", "C", "C", "C", "C", "C", "C", "C", "C", "C", "C", "C", "C", "C", "C", "C", "C", "C", "C", "C", "C", "C", "C", "C", "C", "C", "C", "C", "C", "C", "C", "C", "C", "C", "C", "C", "C", "C", "C", "C", "C", "C", "C", "C", "C", "C", "C", "C", "C", "C", "C", "C", "C", "C", "C", "C", "C", "C", "C", "C", "C", "C", "C", "C", "C", "C", "C", "C", "C", "C", "C", "C", "C", "C", "C", "C", "C", "C", "C", "C", "C", "C", "C", "C", "C", "H", "H", "H", "H", "H", "H", "H", "H", "Pd", "Pd", "Pd", "Pd", "Pd", "Pd", "Ta", "Ta", "Ta", "Pd", "Pd", "Pd", "Pd", "Pd", "Pd", "Ta", "Ta", "Ta", "Pd", "Pd", "Pd", "Pd", "Pd", "Pd", "Ta", "Ta", "Ta", "Pd", "Pd", "Pd"], "cartesian_positions_angstrom": [[1.234, 9.839, -14.749], [4.6, 6.484, -14.748], [2.916, 3.125, -14.74], [3.696, 8.823, -13.691], [2.029, 5.472, -13.685], [0.331, 2.105, -13.684], [4.563, 4.448, -12.946], [1.193, 7.807, -12.939], [2.85, 1.08, -12.937], [0.271, 0.145, -12.046], [3.649, 6.856, -12.046], [1.991, 3.511, -12.045], [1.225, 3.785, -9.848], [3.799, 6.292, -9.84], [3.808, 8.814, -9.844], [3.801, 1.262, -9.832], [3.799, 3.78, -9.838], [1.237, 6.294, -9.835], [1.247, 1.255, -9.836], [1.246, 8.799, -9.834], [0.809, 6.293, -8.829], [4.231, 1.264, -8.825], [4.226, 3.776, -8.829], [4.23, 8.814, -8.832], [0.811, 8.808, -8.828], [4.233, 6.293, -8.823], [0.811, 1.261, -8.829], [0.804, 3.78, -8.826], [1.165, 10.071, -8.02], [3.87, 5.034, -8.018], [3.874, 10.073, -8.019], [1.167, 7.55, -8.016], [1.166, 5.038, -8.017], [3.87, 2.521, -8.017], [1.164, 2.522, -8.019], [3.873, 7.552, -8.02], [2.517, 5.035, -7.207], [2.523, 7.552, -7.211], [2.514, 2.516, -7.209], [2.52, -0.0, -7.209], [5.038, 2.519, -7.029], [5.037, 10.071, -7.029], [-0.003, 7.555, -7.03], [5.037, 5.037, -7.027], [2.519, 3.776, -6.282], [2.517, 6.295, -6.283], [2.518, 1.257, -6.281], [2.517, 8.81, -6.284], [-0.0, 1.259, -6.177], [0.001, 3.778, -6.176], [5.036, 6.297, -6.177], [5.034, 8.813, -6.177], [3.762, 1.258, -5.339], [1.273, 1.261, -5.34], [3.762, 3.776, -5.338], [1.275, 6.294, -5.338], [1.275, 3.776, -5.339], [1.273, 8.811, -5.341], [3.76, 6.294, -5.339], [3.761, 8.81, -5.339], [3.766, 2.518, -4.448], [1.273, -0.001, -4.453], [1.273, 5.035, -4.451], [3.762, 10.07, -4.452], [3.764, 5.035, -4.45], [3.761, 7.552, -4.452], [1.272, 2.518, -4.449], [1.272, 7.554, -4.45], [2.518, 7.553, -3.561], [2.518, 0.0, -3.561], [2.518, 2.518, -3.561], [2.518, 5.036, -3.561], [0.0, 7.553, -3.561], [0.0, 0.0, -3.561], [0.0, 2.518, -3.561], [5.036, 5.036, -3.561], [2.518, 8.812, -2.67], [2.518, 1.259, -2.67], [2.518, 3.777, -2.67], [2.518, 6.294, -2.67], [0.0, 8.812, -2.67], [0.0, 1.259, -2.67], [5.036, 3.777, -2.67], [5.036, 6.294, -2.67], [3.777, 6.294, -1.78], [3.777, 8.812, -1.78], [3.777, 1.259, -1.78], [3.777, 3.777, -1.78], [1.259, 6.294, -1.78], [1.259, 8.812, -1.78], [1.259, 1.259, -1.78], [1.259, 3.777, -1.78], [3.777, 7.553, -0.89], [3.777, 10.071, -0.89], [3.777, 2.518, -0.89], [3.777, 5.036, -0.89], [1.259, 7.553, -0.89], [1.259, 10.071, -0.89], [1.259, 2.518, -0.89], [1.259, 5.036, -0.89], [0.0, 5.036, 0.0], [0.0, 7.553, 0.0], [0.0, 0.0, 0.0], [0.0, 2.518, 0.0], [2.518, 5.036, 0.0], [2.518, 7.553, 0.0], [2.518, 0.0, 0.0], [2.518, 2.518, 0.0], [0.0, 6.294, 0.89], [0.0, 8.812, 0.89], [0.0, 1.259, 0.89], [5.036, 3.777, 0.89], [2.518, 6.294, 0.89], [2.518, 8.812, 0.89], [2.518, 1.259, 0.89], [2.518, 3.777, 0.89], [1.259, 3.777, 1.78], [1.259, 6.294, 1.78], [1.259, 8.812, 1.78], [1.259, 1.259, 1.78], [3.777, 3.777, 1.78], [3.777, 6.294, 1.78], [3.777, 8.812, 1.78], [3.777, 1.259, 1.78], [1.259, 5.036, 2.67], [1.259, 7.553, 2.67], [1.259, 0.0, 2.67], [1.259, 2.518, 2.67], [3.777, 5.036, 2.67], [3.777, 7.553, 2.67], [3.777, 0.0, 2.67], [3.777, 2.518, 2.67], [2.518, 2.518, 3.561], [2.518, 5.036, 3.561], [2.518, 7.553, 3.561], [2.518, 0.0, 3.561], [5.036, 2.518, 3.561], [5.036, 5.036, 3.561], [5.036, 7.553, 3.561], [0.0, 0.0, 3.561], [2.516, 6.294, 4.445], [2.515, 8.813, 4.446], [2.515, 3.776, 4.445], [2.517, 1.26, 4.446], [5.033, 6.294, 4.456], [5.034, 1.258, 4.456], [0.0, 3.777, 4.455], [5.032, 8.813, 4.456], [1.271, 6.295, 5.34], [3.76, 6.295, 5.338], [3.761, 3.776, 5.338], [1.272, 3.778, 5.34], [1.27, 8.813, 5.339], [1.272, 1.258, 5.342], [3.759, 8.813, 5.34], [3.762, 1.258, 5.341], [3.759, 5.036, 6.227], [1.272, 7.554, 6.229], [1.272, 5.035, 6.229], [3.758, 7.553, 6.229], [1.27, 2.519, 6.23], [3.758, 2.518, 6.23], [1.27, -0.001, 6.231], [3.758, -0.0, 6.232], [-0.002, 7.553, 7.066], [-0.003, 5.038, 7.067], [5.032, 10.071, 7.07], [-0.004, 2.52, 7.069], [2.515, 5.035, 7.171], [2.515, 7.552, 7.173], [2.514, 2.518, 7.174], [2.512, 10.072, 7.175], [-0.004, 6.296, 7.918], [-0.003, 3.78, 7.918], [-0.002, 1.261, 7.92], [-0.003, 8.811, 7.918], [2.517, 6.293, 8.098], [2.512, 3.779, 8.099], [2.516, 1.26, 8.101], [2.515, 8.811, 8.098], [1.159, 3.776, 8.907], [3.868, 6.296, 8.909], [1.16, 6.297, 8.906], [3.867, 3.779, 8.907], [1.161, 8.813, 8.908], [1.161, 1.26, 8.909], [3.869, 1.26, 8.91], [3.868, 8.812, 8.906], [0.802, 7.554, 9.718], [4.228, 2.519, 9.714], [4.223, 5.038, 9.716], [0.805, 2.518, 9.719], [4.224, 7.554, 9.718], [0.802, 0.0, 9.712], [0.801, 5.037, 9.713], [4.226, -0.0, 9.716], [3.788, 5.042, 10.721], [3.798, 7.56, 10.728], [1.23, 7.551, 10.728], [1.216, 2.515, 10.734], [1.231, 5.04, 10.719], [3.808, 2.519, 10.735], [3.801, 10.069, 10.724], [1.232, 10.071, 10.731], [1.797, 9.982, 12.95], [0.134, 6.601, 12.952], [3.46, 3.25, 12.96], [4.258, 9.032, 13.835], [2.591, 5.683, 13.84], [0.891, 2.323, 13.848], [1.753, 8.009, 14.585], [3.425, 1.288, 14.594], [0.082, 4.655, 14.597], [2.54, 3.643, 15.647], [4.22, 7.0, 15.645], [0.856, 0.28, 15.649], [4.971, 2.71, 16.551], [1.619, 6.072, 16.545], [3.291, 9.424, 16.548], [4.112, 5.054, 17.49], [0.754, 8.408, 17.489], [2.43, 1.695, 17.49], [1.552, 4.052, 18.435], [3.229, 7.408, 18.438], [4.906, 0.693, 18.437], [4.003, 3.098, 19.355], [0.646, 6.454, 19.356], [2.323, 9.812, 19.355], [3.116, 5.448, 20.303], [4.792, 8.807, 20.3], [1.434, 2.094, 20.303], [0.58, 4.437, 21.246], [2.258, 7.794, 21.245], [3.932, 1.082, 21.248]]}, "structure_relaxed_in_r2scan": {"lattice_angstrom": [[5.035, 0.0, 0.0], [0.0, 10.071, 0.0], [0.151, 0.349, 36.826]], "species": ["Pd", "Pd", "Pd", "Ta", "Ta", "Ta", "Pd", "Pd", "Pd", "Pd", "Pd", "Pd", "H", "H", "H", "H", "H", "H", "H", "H", "C", "C", "C", "C", "C", "C", "C", "C", "C", "C", "C", "C", "C", "C", "C", "C", "C", "C", "C", "C", "C", "C", "C", "C", "C", "C", "C", "C", "C", "C", "C", "C", "C", "C", "C", "C", "C", "C", "C", "C", "C", "C", "C", "C", "C", "C", "C", "C", "C", "C", "C", "C", "C", "C", "C", "C", "C", "C", "C", "C", "C", "C", "C", "C", "C", "C", "C", "C", "C", "C", "C", "C", "C", "C", "C", "C", "C", "C", "C", "C", "C", "C", "C", "C", "C", "C", "C", "C", "C", "C", "C", "C", "C", "C", "C", "C", "C", "C", "C", "C", "C", "C", "C", "C", "C", "C", "C", "C", "C", "C", "C", "C", "C", "C", "C", "C", "C", "C", "C", "C", "C", "C", "C", "C", "C", "C", "C", "C", "C", "C", "C", "C", "C", "C", "C", "C", "C", "C", "C", "C", "C", "C", "C", "C", "C", "C", "C", "C", "C", "C", "C", "C", "C", "C", "C", "C", "C", "C", "C", "C", "C", "C", "C", "C", "C", "C", "C", "C", "C", "C", "C", "C", "C", "C", "C", "C", "H", "H", "H", "H", "H", "H", "H", "H", "Pd", "Pd", "Pd", "Pd", "Pd", "Pd", "Ta", "Ta", "Ta", "Pd", "Pd", "Pd", "Pd", "Pd", "Pd", "Ta", "Ta", "Ta", "Pd", "Pd", "Pd", "Pd", "Pd", "Pd", "Ta", "Ta", "Ta", "Pd", "Pd", "Pd"], "cartesian_positions_angstrom": [[1.259, 9.851, -14.734], [4.621, 6.495, -14.735], [2.93, 3.131, -14.722], [3.717, 8.821, -13.71], [2.048, 5.474, -13.714], [0.359, 2.105, -13.707], [4.565, 4.453, -12.933], [1.2, 7.811, -12.929], [2.877, 1.09, -12.923], [0.294, 0.167, -12.015], [3.648, 6.878, -12.017], [1.989, 3.529, -12.02], [1.23, 3.778, -9.85], [3.783, 6.293, -9.836], [3.792, 8.811, -9.841], [3.79, 1.26, -9.843], [3.801, 3.776, -9.839], [1.235, 6.3, -9.843], [1.245, 1.261, -9.839], [1.25, 8.807, -9.838], [0.814, 6.294, -8.832], [4.218, 1.259, -8.833], [4.223, 3.773, -8.825], [4.224, 8.816, -8.832], [0.815, 8.814, -8.83], [4.226, 6.296, -8.821], [0.814, 1.257, -8.826], [0.812, 3.774, -8.826], [1.17, 10.068, -8.02], [3.87, 5.034, -8.018], [3.865, 10.071, -8.02], [1.169, 7.553, -8.022], [1.169, 5.036, -8.019], [3.864, 2.516, -8.019], [1.171, 2.517, -8.018], [3.867, 7.556, -8.019], [2.518, 5.034, -7.214], [2.517, 7.549, -7.21], [2.518, 2.521, -7.203], [2.518, 0.003, -7.212], [5.034, 2.518, -7.028], [5.035, 10.068, -7.033], [0.002, 7.551, -7.028], [5.036, 5.033, -7.03], [2.518, 3.782, -6.281], [2.516, 6.289, -6.283], [2.521, 1.258, -6.285], [2.517, 8.812, -6.29], [-0.0, 1.255, -6.179], [0.001, 3.779, -6.176], [5.035, 6.29, -6.179], [5.035, 8.811, -6.18], [3.763, 1.26, -5.339], [1.275, 1.258, -5.342], [3.763, 3.778, -5.338], [1.272, 6.292, -5.337], [1.272, 3.778, -5.337], [1.274, 8.814, -5.341], [3.762, 6.294, -5.338], [3.761, 8.813, -5.34], [3.763, 2.519, -4.448], [1.271, 0.0, -4.449], [1.272, 5.034, -4.447], [3.763, 10.071, -4.45], [3.764, 5.036, -4.448], [3.76, 7.555, -4.452], [1.275, 2.517, -4.45], [1.271, 7.554, -4.451], [2.518, 7.553, -3.561], [2.518, 0.0, -3.561], [2.518, 2.518, -3.561], [2.518, 5.036, -3.561], [0.0, 7.553, -3.561], [0.0, 0.0, -3.561], [0.0, 2.518, -3.561], [5.036, 5.036, -3.561], [2.518, 8.812, -2.67], [2.518, 1.259, -2.67], [2.518, 3.777, -2.67], [2.518, 6.294, -2.67], [0.0, 8.812, -2.67], [0.0, 1.259, -2.67], [5.036, 3.777, -2.67], [5.036, 6.294, -2.67], [3.777, 6.294, -1.78], [3.777, 8.812, -1.78], [3.777, 1.259, -1.78], [3.777, 3.777, -1.78], [1.259, 6.294, -1.78], [1.259, 8.812, -1.78], [1.259, 1.259, -1.78], [1.259, 3.777, -1.78], [3.777, 7.553, -0.89], [3.777, 10.071, -0.89], [3.777, 2.518, -0.89], [3.777, 5.036, -0.89], [1.259, 7.553, -0.89], [1.259, 10.071, -0.89], [1.259, 2.518, -0.89], [1.259, 5.036, -0.89], [0.0, 5.036, 0.0], [0.0, 7.553, 0.0], [0.0, 0.0, 0.0], [0.0, 2.518, 0.0], [2.518, 5.036, 0.0], [2.518, 7.553, 0.0], [2.518, 0.0, 0.0], [2.518, 2.518, 0.0], [0.0, 6.294, 0.89], [0.0, 8.812, 0.89], [0.0, 1.259, 0.89], [5.036, 3.777, 0.89], [2.518, 6.294, 0.89], [2.518, 8.812, 0.89], [2.518, 1.259, 0.89], [2.518, 3.777, 0.89], [1.259, 3.777, 1.78], [1.259, 6.294, 1.78], [1.259, 8.812, 1.78], [1.259, 1.259, 1.78], [3.777, 3.777, 1.78], [3.777, 6.294, 1.78], [3.777, 8.812, 1.78], [3.777, 1.259, 1.78], [1.259, 5.036, 2.67], [1.259, 7.553, 2.67], [1.259, 0.0, 2.67], [1.259, 2.518, 2.67], [3.777, 5.036, 2.67], [3.777, 7.553, 2.67], [3.777, 0.0, 2.67], [3.777, 2.518, 2.67], [2.518, 2.518, 3.561], [2.518, 5.036, 3.561], [2.518, 7.553, 3.561], [2.518, 0.0, 3.561], [5.036, 2.518, 3.561], [5.036, 5.036, 3.561], [5.036, 7.553, 3.561], [0.0, 0.0, 3.561], [2.516, 6.296, 4.445], [2.519, 8.811, 4.445], [2.52, 3.775, 4.445], [2.515, 1.26, 4.447], [5.036, 6.292, 4.461], [5.036, 1.258, 4.461], [-0.001, 3.779, 4.462], [5.034, 8.813, 4.46], [1.275, 6.296, 5.344], [3.76, 6.293, 5.345], [3.76, 3.778, 5.344], [1.277, 3.776, 5.345], [1.275, 8.813, 5.344], [1.273, 1.259, 5.347], [3.76, 8.813, 5.343], [3.76, 1.26, 5.346], [3.761, 5.034, 6.232], [1.275, 7.552, 6.232], [1.274, 5.038, 6.231], [3.76, 7.555, 6.232], [1.275, 2.517, 6.235], [3.761, 2.521, 6.234], [1.274, 0.001, 6.233], [3.759, -0.003, 6.233], [0.001, 7.552, 7.067], [0.001, 5.036, 7.067], [5.034, 10.07, 7.07], [0.0, 2.517, 7.069], [2.518, 5.038, 7.178], [2.517, 7.552, 7.178], [2.518, 2.518, 7.18], [2.517, 10.071, 7.18], [0.002, 6.295, 7.921], [0.002, 3.777, 7.919], [0.001, 1.261, 7.922], [-0.001, 8.808, 7.919], [2.514, 6.296, 8.104], [2.522, 3.777, 8.102], [2.513, 1.26, 8.103], [2.521, 8.81, 8.102], [1.172, 3.778, 8.908], [3.866, 6.296, 8.907], [1.168, 6.294, 8.911], [3.867, 3.777, 8.907], [1.172, 8.808, 8.906], [1.167, 1.262, 8.91], [3.865, 1.26, 8.908], [3.868, 8.81, 8.905], [0.813, 7.551, 9.718], [4.226, 2.521, 9.71], [4.223, 5.036, 9.716], [0.812, 2.522, 9.718], [4.222, 7.553, 9.714], [0.804, -0.001, 9.707], [0.812, 5.036, 9.719], [4.223, -0.001, 9.715], [3.785, 5.039, 10.724], [3.782, 7.552, 10.72], [1.257, 7.555, 10.726], [1.24, 2.525, 10.727], [1.246, 5.036, 10.725], [3.792, 2.518, 10.729], [3.791, 10.072, 10.722], [1.244, 10.064, 10.724], [1.791, 9.988, 12.943], [0.119, 6.626, 12.941], [3.456, 3.266, 12.948], [4.238, 9.054, 13.858], [2.569, 5.705, 13.854], [0.877, 2.342, 13.863], [1.723, 8.046, 14.637], [3.394, 1.322, 14.642], [0.047, 4.692, 14.638], [2.51, 3.664, 15.652], [4.182, 7.018, 15.665], [0.817, 0.299, 15.667], [4.96, 2.734, 16.558], [1.6, 6.088, 16.562], [3.273, 9.442, 16.566], [4.104, 5.065, 17.491], [0.746, 8.42, 17.492], [2.427, 1.71, 17.487], [1.566, 4.054, 18.415], [3.242, 7.409, 18.421], [4.924, 0.7, 18.416], [4.023, 3.092, 19.341], [0.664, 6.446, 19.343], [2.346, 9.808, 19.339], [3.161, 5.435, 20.269], [4.844, 8.798, 20.267], [1.486, 2.082, 20.266], [0.629, 4.411, 21.199], [2.316, 7.775, 21.192], [3.992, 1.06, 21.196]]}}], "notes_on_the_results": {"notes": ["at hole barriers under 0.59 eV the Fermi level is inside r²SCAN's own valence band, whose holes may hold the barrier up", "the search could add or remove atoms at the chemical potentials given, as if from a reservoir, and the interface energy includes what that gained; had the two crystals been their only source, with pure elements left over, the same cells would give 2.20 J/m², or less if those elements reacted in turn"]}, "run_times": ["structure search with the learned potential PET-MAD (234 atoms): 2,130 s on 16 vCPUs (AMD EPYC).", "r²SCAN relaxation in our DFT code (234 atoms): 1,447 s on 16 vCPUs (Intel Xeon).", "r²SCAN single point in our DFT code (234 atoms): 1,288 s on 16 vCPUs (Intel Xeon)."]}